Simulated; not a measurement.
{"formula": "BiTeI", "space_group": "P3m1", "property": "formation and cohesive energy", "units": {"formation energy": "eV per atom", "cohesive energy": "eV per atom"}, "notes": ["These energies are for 0 K, without zero-point motion, and without spin–orbit coupling unless their method names it.", "The starting structure is a calculated one from the Materials Project, with 3 atoms in the primitive cell.", "It is sometimes given in P3, a subgroup of this structure's P3m1.", "A method without structure_from relaxed the crystal itself. Its time sums all of its runs on this crystal, with any search of magnetic orders. A method with structure_from starts from that ground state, whose runs its time leaves out, and so does one with relaxed_again_from, which then relaxes the crystal by its own method. Runs on elements and free atoms, which many crystals share, are mostly left out too. Machines differ, so like runs' times can differ severalfold. K-points are counted before symmetry."], "caution": "Some of these results are doubtful; see the notes after them.", "calculated": {"the local density approximation": [{"method": "LDA", "program": "our DFT code", "notes": ["Its PAW files were made for PBE, and in tests two programs' LDA formation energies typically differed by 0.01 eV per atom, and by 0.02 in oxides."], "values": {"formation energy": -0.331}, "vCPU_hours": 0.11, "longest_run": "Our DFT code, LDA relaxation (3 atoms, 450 k-points, 6 steps): 29 s on 4 vCPUs (Intel Xeon)"}], "GGAs": [{"method": "AM05", "program": "VASP 6.6.1", "caution": "Some of these results are doubtful; see the notes after them.", "values": {"formation energy": -0.352}}, {"method": "BLYP", "program": "our DFT code", "caution": "Some of these results are doubtful; see the notes after them.", "values": {"formation energy": -0.384}, "vCPU_hours": 0.41, "longest_run": "Our DFT code, BLYP relaxation (3 atoms, 108 k-points, 29 steps): 2.6 min on 4 vCPUs (Intel Xeon)"}, {"method": "PBE", "program": "VASP 6.6.1", "values": {"formation energy": -0.371}}, {"method": "PBE", "program": "our DFT code", "values": {"formation energy": -0.377}, "vCPU_hours": 0.12, "longest_run": "Our DFT code, PBE relaxation (3 atoms, 108 k-points, 12 steps): 49 s on 4 vCPUs (Intel Xeon)"}, {"method": "PBEsol", "program": "our DFT code", "values": {"formation energy": -0.346}, "vCPU_hours": 0.11, "longest_run": "Our DFT code, PBEsol relaxation (3 atoms, 450 k-points, 5 steps): 27 s on 4 vCPUs (Intel Xeon)"}, {"method": "PBEsol", "program": "VASP 6.6.1", "values": {"formation energy": -0.338}}, {"method": "revPBE", "program": "our DFT code", "caution": "Some of these results are doubtful; see the notes after them.", "values": {"formation energy": -0.398}, "vCPU_hours": 0.26, "longest_run": "Our DFT code, revPBE relaxation (3 atoms, 108 k-points, 23 steps): 2.0 min on 4 vCPUs (Intel Xeon)"}, {"method": "RPBE", "program": "our DFT code", "caution": "Some of these results are doubtful; see the notes after them.", "values": {"formation energy": -0.396}, "vCPU_hours": 0.24, "longest_run": "Our DFT code, RPBE relaxation (3 atoms, 108 k-points, 17 steps): 82 s on 4 vCPUs (Intel Xeon)"}], "GGAs with dispersion forces": [{"method": "BEEF-vdW", "program": "VASP 6.6.1", "values": {"formation energy": -0.382}}, {"method": "optB86b-vdW", "program": "VASP 6.6.1", "values": {"formation energy": -0.352}}, {"method": "optB88-vdW", "program": "VASP 6.6.1", "values": {"formation energy": -0.362}}, {"method": "PBE+D3", "program": "our DFT code", "values": {"formation energy": -0.351}, "vCPU_hours": 0.096, "longest_run": "Our DFT code, PBE+D3 relaxation (3 atoms, 450 k-points, 5 steps): 28 s on 4 vCPUs (Intel Xeon)"}, {"method": "rev-vdW-DF2", "program": "VASP 6.6.1", "values": {"formation energy": -0.351}}, {"method": "revPBE+D3", "program": "our DFT code", "values": {"formation energy": -0.344}, "vCPU_hours": 0.11, "longest_run": "Our DFT code, revPBE+D3 relaxation (3 atoms, 450 k-points, 6 steps): 35 s on 4 vCPUs (Intel Xeon)"}, {"method": "rVV10", "program": "VASP 6.6.1", "values": {"formation energy": -0.352}}, {"method": "vdW-DF-cx", "program": "VASP 6.6.1", "values": {"formation energy": -0.343}}, {"method": "vdW-DF2", "program": "VASP 6.6.1", "values": {"formation energy": -0.369}}, {"method": "vdW-DF3-opt2", "program": "VASP 6.6.1", "values": {"formation energy": -0.347}}], "meta-GGAs": [{"method": "LAK", "program": "VASP 6.6.1", "values": {"formation energy": -0.353}}, {"method": "MS2", "program": "VASP 6.6.1", "values": {"formation energy": -0.33}}, {"method": "OFR2", "program": "VASP 6.6.1", "notes": ["In our tests this functional took one or more elements, which it isn't run on, to energies that seem too low by over 0.1 eV per atom. A compound could do the same."], "values": {"formation energy": -0.383}}, {"method": "revTPSS", "program": "VASP 6.6.1", "notes": ["In our tests this functional took one or more elements, which it isn't run on, to energies that seem too low by over 0.1 eV per atom. A compound could do the same."], "values": {"formation energy": -0.378}}, {"method": "r²SCAN", "program": "our DFT code", "values": {"formation energy": -0.421, "cohesive energy": 2.36}, "vCPU_hours": 0.13, "longest_run": "Our DFT code, r²SCAN relaxation (3 atoms, 108 k-points, 8 steps): 28 s on 4 vCPUs (Intel Xeon)"}, {"method": "r²SCAN", "program": "VASP 6.6.1", "values": {"formation energy": -0.42, "cohesive energy": 2.35}}, {"method": "r²SCAN", "program": "ABINIT 10.8.3", "values": {"formation energy": -0.427}}, {"method": "r²SCAN+D3", "program": "our DFT code", "values": {"formation energy": -0.411}, "vCPU_hours": 0.26, "longest_run": "Our DFT code, r²SCAN+D3 relaxation (3 atoms, 450 k-points, 4 steps): 99 s on 4 vCPUs (Intel Xeon)"}, {"method": "r²SCAN+D4", "program": "our DFT code", "values": {"formation energy": -0.416}, "vCPU_hours": 0.26, "longest_run": "Our DFT code, r²SCAN+D4 relaxation (3 atoms, 450 k-points, 4 steps): 2.1 min on 4 vCPUs (Intel Xeon)"}, {"method": "r²SCAN+rVV10", "program": "our DFT code", "values": {"formation energy": -0.41, "cohesive energy": 2.58}, "vCPU_hours": 0.23, "longest_run": "Our DFT code, r²SCAN+rVV10 relaxation (3 atoms, 450 k-points, 4 steps): 1.7 min on 4 vCPUs (Intel Xeon)"}, {"method": "r²SCAN-L", "program": "VASP 6.6.1", "notes": ["In our tests this functional took one or more elements, which it isn't run on, to energies that seem too low by over 0.1 eV per atom. A compound could do the same."], "values": {"formation energy": -0.419}}, {"method": "SCAN", "program": "VASP 6.6.1", "values": {"formation energy": -0.304}}, {"method": "r²SCAN+rVV10, corrected for spin–orbit coupling", "program": "our DFT code", "structure_from": "r²SCAN+rVV10", "spin_orbit_shift_from": {"formation energy": "r²SCAN+rVV10+SOC in our DFT code"}, "values": {"formation energy": -0.335}, "vCPU_hours": 0.44, "longest_run": "Our DFT code, r²SCAN+rVV10+SOC single point with band energies (3 atoms, 75 k-points, with a search for the band edges over many further k-points): 94 s on 16 vCPUs (Intel Xeon)"}, {"method": "r²SCAN, corrected for spin–orbit coupling", "program": "our DFT code", "structure_from": "r²SCAN", "spin_orbit_shift_from": {"formation energy": "r²SCAN+SOC in our DFT code"}, "values": {"formation energy": -0.342}, "vCPU_hours": 0.37, "longest_run": "Our DFT code, r²SCAN+SOC single point with band energies (3 atoms, 75 k-points, with a search for the band edges over many further k-points): 78 s on 16 vCPUs (Intel Xeon)"}], "hybrid functionals": [{"method": "B3LYP", "program": "our DFT code", "caution": "Some of these results are doubtful; see the notes after them.", "values": {"formation energy": -0.392}, "vCPU_hours": 2.0, "longest_run": "Our DFT code, B3LYP relaxation (3 atoms, 75 k-points, 22 steps): 4.0 min on 16 vCPUs (Intel Xeon)"}, {"method": "HSE06", "program": "our DFT code", "values": {"formation energy": -0.405}, "vCPU_hours": 0.77, "longest_run": "Our DFT code, HSE06 relaxation (3 atoms, 75 k-points, 8 steps): 78 s on 16 vCPUs (Intel Xeon)"}, {"method": "HSE06", "program": "VASP 6.6.1", "values": {"formation energy": -0.401}}, {"method": "HSE06+D3", "program": "our DFT code", "values": {"formation energy": -0.374}, "vCPU_hours": 1.3, "longest_run": "Our DFT code, HSE06+D3 relaxation (3 atoms, 75 k-points, 6 steps): 3.3 min on 16 vCPUs (Intel Xeon)"}, {"method": "HSEsol", "program": "our DFT code", "values": {"formation energy": -0.388}, "vCPU_hours": 2.0, "longest_run": "Our DFT code, HSEsol relaxation (3 atoms, 75 k-points, 7 steps): 4.5 min on 16 vCPUs (Intel Xeon)"}, {"method": "PBE0", "program": "our DFT code", "values": {"formation energy": -0.41}, "vCPU_hours": 1.5, "longest_run": "Our DFT code, PBE0 relaxation (3 atoms, 75 k-points, 8 steps): 3.6 min on 16 vCPUs (Intel Xeon)"}, {"method": "r²SCAN0", "program": "our DFT code", "values": {"formation energy": -0.422}, "vCPU_hours": 0.97, "longest_run": "Our DFT code, r²SCAN0 relaxation (3 atoms, 75 k-points, 5 steps): 2.6 min on 16 vCPUs (Intel Xeon)"}, {"method": "r²SCANh", "program": "our DFT code", "values": {"formation energy": -0.425}, "vCPU_hours": 0.51, "longest_run": "Our DFT code, r²SCANh relaxation (3 atoms, 75 k-points, 5 steps): 57 s on 16 vCPUs (Intel Xeon)"}, {"method": "HSE06, corrected for spin–orbit coupling", "program": "our DFT code", "structure_from": "HSE06", "spin_orbit_shift_from": {"formation energy": "r²SCAN+SOC in our DFT code"}, "values": {"formation energy": -0.324}, "vCPU_hours": 0.66, "longest_run": "Our DFT code, HSE06+SOC single point with band energies (3 atoms, 36 k-points, bands at 4 k-points): 99 s on 16 vCPUs (Intel Xeon)"}]}, "notes_on_the_results": {"notes_on_several_methods": [{"methods": ["AM05", "BLYP", "revPBE", "RPBE", "B3LYP"], "note": "Its relaxation moved far from the starting structure, so its bonding may differ from the real crystal's."}, {"methods": ["AM05", "BLYP", "revPBE", "RPBE", "B3LYP"], "note": "Its layers, chains or molecules are all but unbound in this functional, so its volume probably depends on where the relaxation stopped."}]}}